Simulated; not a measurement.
{"formula": "C14H10BrMnN2O3S", "space_group": "P-1", "property": "effective masses", "method": {"name": "r²SCAN+rVV10 without spin–orbit coupling or phonons, as the bare bands' conductivity masses, averaged over each edge's carriers at 300 K", "program": "The DFT code and BoltzTraP2 26.3.1"}, "notes": ["A carrier's mass is the harmonic mean over directions.", "The distance to the next band is the least at one k-point, among the states within 0.1 eV of the edge.", "A density-of-states mass gives the effective density of states at 300 K, and can lie under the conductivity mass where a band isn't parabolic.", "Values are capped at 50 mₑ. A heavier mass is only rough, and the interpolation's noise can make it far too light.", "Coordinates of k are in the reciprocal axes of the conventional cell.", "The remaining notes are on the crystal's structure and ground state.", "In a crystal of molecules, the gap in r²SCAN+rVV10 was typically 35 to 45% narrower than by G₀W₀ in our tests."], "caution": "Some of these results are doubtful; see the notes after them.", "structure": {"cell": {"a": 6.617, "b": 8.262, "c": 13.561, "alpha": 91.02, "beta": 97.67, "gamma": 94.37}, "sites": [["N", "2i", 0.0027, 0.3185, 0.2382], ["N", "2i", 0.3111, 0.6343, 0.6719], ["H", "2i", 0.0032, 0.8376, 0.0196], ["H", "2i", 0.0576, 0.3068, 0.8476], ["H", "2i", 0.1835, 0.8974, 0.128], ["H", "2i", 0.2216, 0.1668, 0.2047], ["H", "2i", 0.2405, 0.9453, 0.0064], ["H", "2i", 0.3057, 0.2696, 0.7804], ["H", "2i", 0.2925, 0.5245, 0.4143], ["H", "2i", 0.374, 0.3508, 0.0919], ["H", "2i", 0.4018, 0.7556, 0.3105], ["H", "2i", 0.4857, 0.2781, 0.4212], ["Mn", "2i", 0.1321, 0.8255, 0.665], ["C", "2i", 0.0076, 0.5776, 0.1612], ["C", "2i", 0.0323, 0.0152, 0.3292], ["C", "2i", 0.0109, 0.2671, 0.4436], ["C", "2i", 0.0746, 0.5363, 0.7782], ["C", "2i", 0.1595, 0.2829, 0.1902], ["C", "2i", 0.1644, 0.8565, 0.0503], ["C", "2i", 0.1719, 0.5411, 0.1124], ["C", "2i", 0.2515, 0.5097, 0.7277], ["C", "2i", 0.2457, 0.3873, 0.1267], ["C", "2i", 0.2728, 0.959, 0.592], ["C", "2i", 0.3533, 0.3687, 0.7355], ["C", "2i", 0.4211, 0.5185, 0.373], ["C", "2i", 0.4717, 0.6196, 0.6228], ["C", "2i", 0.4814, 0.646, 0.3157], ["O", "2i", 0.0933, 0.3306, 0.5161], ["O", "2i", 0.1338, 0.9079, 0.3265], ["O", "2i", 0.3509, 0.0553, 0.5463], ["S", "2i", 0.2919, 0.6746, 0.0372], ["Br", "2i", 0.3671, 0.9492, 0.8164]], "relaxed_in": "r²SCAN+rVV10", "starting_structure": "a measured one from the Crystallography Open Database"}, "values": {"electron_mass_mₑ": 5.1, "electron_masses_by_direction_mₑ": {"at 26° from [10−1]": 2.2, "at 13° from [1−11]": 14, "at 20° from the normal to the ac plane": 18}, "electron_density_of_states_mass_mₑ": 6.5, "effective_density_of_conduction_states_at_300_K_per_cm3": 4.2e+20, "conduction_bottom_at": "zone-boundary point k = (0.5, 0, −0.5)", "distance_to_the_next_conduction_band_eV": 0.06, "hole_mass_mₑ": 22, "hole_masses_by_direction_mₑ": {"at 25° from [11−1]": 11, "at 15° from [101]": 30, "at 19° from [1−10]": "over 50"}, "hole_density_of_states_mass_mₑ": 14, "effective_density_of_valence_states_at_300_K_per_cm3": 1.3e+21, "valence_top_at": "zone-boundary point k = (−0.5, 0.5, 0.5)", "distance_to_the_next_valence_band_eV": 0.0}, "ground_state": {"method": "r²SCAN+rVV10", "program": "dft", "energy_above_hull_meV_per_atom": 267, "magnetic_order": "none"}, "notes_on_the_results": {"notes": ["Holes, whose edge lies at the zone-boundary point k = (−0.5, 0.5, 0.5): 10.7 mₑ at 25° from [11−1], 30.3 at 15° from [101] and 110 at 19° from [1−10], with a harmonic mean of 22.1. Their density-of-states mass, with all bands and valleys, is 13.9 mₑ. At the edge's own wavevector, the next band lies 0.03 eV lower. Among the states within 0.1 eV of the edge, that vertical distance falls to zero.", "HSE06 puts the valence top at zone-boundary point k = (0.5, −0.5, 0), so the holes' masses may differ from these."], "on_the_method": {"known_error": "We have no test on crystals of molecules or on bands as narrow as its electrons' and holes', whose masses depend strongly on the functional, and whose real carriers often hop as small polarons."}}, "run_times": {"this_property": ["r²SCAN+rVV10 single point with band energies, 6 runs (64 atoms, 18 k-points): from 19 s (bands at 1 k-point) to 2.5 min (bands at 320 k-points) on 16 vCPUs (Intel Xeon), summing to 9.6 min.", "BoltzTraP2, band interpolation and Boltzmann transport (64 atoms, 8 bands, 547 irreducible k-points): 4 s on 4 vCPUs (AMD EPYC).", "Together these used 2.6 vCPU-hours."]}}